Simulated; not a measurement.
{"material": "MoP on GaN(000-1)", "family": "contacts to nitride semiconductors", "design": {"semiconductor": "GaN", "face": "(000-1)", "contact": "MoP"}, "name": "MoP on GaN(000-1)", "semiconductor": "GaN", "semiconductor_face": "(000-1)", "contact": "MoP", "contact_structure": "relaxed from COD 1539074", "contact_space_group": "P-6m2", "spin": "none, so any magnetic order is left out", "terminating_element": null, "segregated_element": null, "method": "Periodic cells of alternating semiconductor and contact, each with two interfaces and its own orientation of the contact, which takes the strain. The learned potential PET-MAD chose each cell's endings and arrangement. Our DFT code then relaxed all but the semiconductor's middle in r²SCAN (PAW, 480 eV). A barrier joins r²SCAN's Fermi level to the bulk's HSE06 band edges through the electrostatic potential in that middle, with spin–orbit coupling in the valence edge. It is the named face's, and the interface energy is the mean of that face's and the opposite one's. The interface energy is against the bulk semiconductor and the strained contact, whose strain energy is the learned potential's, at the chemical potentials given, which are in the middle of any range that is left free, and against the pure element for any added atoms. That with no reservoir has each cell at the potentials that favour it least, of those that the two crystals allow. A relaxation has settled once its forces are under 0.12 eV/Å and the next step promises under 0.03 eV, or once they are under 0.35 eV/Å and two steps have gained under 0.03 eV.", "check_against_measurements": {"summary": "This method failed its comparison with measurements on such contacts. Against published electron barriers of 13 contacts on GaN and AlN, it was 1.16 eV off (root mean square), though studies of n-type and p-type layers differ by more than that among themselves. Within one study, the difference between two contacts was 1.00 eV off, which is worse than the 0.42 eV of predicting none. AlGaN₂, BN, most compounds and interface energies are unchecked. That comparison came before the search was made to favour stoichiometric faces, and a rerun of most of its cases was still worse than predicting none. The calculated gaps of GaN and AlN are 3.15 and 5.61 eV, against a measured 3.43 (Liu et al., MRS Proceedings) and 6.02 (Physical Review B 82, 075208, 2010). So these values are this method's, and aren't known to be a real contact's.", "properties": {}}, "notes": ["with one cell, the barrier is that of the arrangement found, and another search could give a different one", "on this polar face the barrier is rough, as the potential's slope in the semiconductor's middle is followed in a straight line to the face", "every interface is clean and at 0 K; the search lets the outer 3 to 4 Å of each crystal mix, which for a reactive metal can take up most or all of the contact, as that may be only 11 Å thick", "the search is short and can miss the lowest arrangement, and the barriers have no image lowering or band bending", "the k-mesh is shifted to leave out the zone's centre, so states at a band's very edge aren't sampled; a negative barrier means that the Fermi level lies in the band, and its size is rough", "VASP supplied the band edges' small steps from the k-mesh to the true extrema, and the spin–orbit shift", "in choosing the cells, any more or less N than a stoichiometric face has was priced at whichever end of the semiconductor's range of chemical potentials favours it least", "the search could add or remove outer atoms, so the element that meets the contact needn't be the one that usually ends this face"], "caution": "Some of these results are doubtful; see the notes after them.", "electron_barrier_eV": -1.28, "hole_barrier_eV": 4.43, "hse06_band_gap_eV": 3.15, "interface_energy_J_per_m2": 1.21, "interface_energy_with_no_reservoir_J_per_m2": 1.86, "values_are": "means over the cells", "cells_without_a_result": 0, "barrier_standard_error_eV": 0.27, "barrier_standard_error_is": "from the 0.27 eV by which such a contact's cells usually scatter", "chemical_potentials_against_the_elements_eV": {"Ga": -0.65, "N": -0.65, "Mo": -0.71, "P": -0.71}, "cells": [{"contact_face": "(0001)", "contact_strains_percent": [-1.4, -1.4], "area_angstrom2": 26.4, "formula": "Ga27Mo12N27P15", "electron_barrier_eV": -1.28, "hole_barrier_eV": 4.43, "interface_energy_J_per_m2": 1.21, "rough_electron_barrier_at_the_opposite_face_eV": 0.9, "k_mesh": [6, 6, 1], "largest_force_eV_per_angstrom": 0.039, "relaxation_settled": true, "thickest_mixed_layer_angstrom": 0.0, "contact_atoms": 27, "contact_atoms_over_3.6_angstrom_from_the_semiconductors": 21, "structure_from_the_learned_potential": {"lattice_angstrom": [[4.783, 2.761, 0.0], [-4.783, 2.761, 0.0], [1.589, 0.923, 38.251]], "species": ["P", "P", "P", "Mo", "Mo", "Mo", "P", "P", "P", "Ga", "Ga", "Ga", "N", "N", "N", "Ga", "Ga", "Ga", "N", "N", "N", "Ga", "Ga", "Ga", "N", "N", "N", "Ga", "Ga", "Ga", "N", "N", "N", "Ga", "Ga", "Ga", "N", "N", "N", "Ga", "Ga", "Ga", "N", "N", "N", "Ga", "Ga", "Ga", "N", "N", "N", "Ga", "Ga", "Ga", "N", "N", "N", "Ga", "Ga", "Ga", "N", "N", "N", "P", "P", "P", "Mo", "Mo", "Mo", "P", "P", "P", "Mo", "Mo", "Mo", "P", "P", "P", "Mo", "Mo", "Mo"], "cartesian_positions_angstrom": [[-0.0, 0.001, -16.219], [1.594, 2.762, -16.219], [-1.594, 2.762, -16.219], [3.191, 1.84, -14.613], [-3.186, 1.84, -14.613], [0.002, 1.84, -14.613], [-1.592, 2.76, -13.054], [1.597, 2.76, -13.054], [0.002, -0.002, -13.054], [-1.592, 2.756, -10.673], [1.596, 2.756, -10.673], [4.785, 2.756, -10.673], [3.19, 3.676, -10.057], [0.001, 3.676, -10.057], [1.596, 0.915, -10.056], [-1.594, 0.916, -8.078], [0.0, 3.678, -8.078], [1.595, 0.916, -8.078], [0.0, -0.004, -7.469], [1.594, 2.757, -7.469], [-1.594, 2.756, -7.469], [-1.594, 2.76, -5.5], [0.001, -0.002, -5.5], [1.595, 2.76, -5.5], [-3.188, 3.68, -4.878], [3.189, 3.68, -4.878], [0.0, 3.68, -4.878], [-3.188, 3.682, -2.917], [3.188, 3.682, -2.917], [0.0, 3.682, -2.917], [-1.594, 2.761, -2.277], [0.0, 0.0, -2.277], [1.594, 2.761, -2.277], [-1.594, 2.761, -0.32], [0.0, 0.0, -0.32], [1.594, 2.761, -0.32], [-3.188, 3.682, 0.32], [3.188, 3.682, 0.32], [0.0, 3.682, 0.32], [-3.188, 3.682, 2.277], [3.188, 3.682, 2.277], [0.0, 3.682, 2.277], [-1.594, 2.761, 2.917], [0.0, 0.0, 2.917], [1.594, 2.761, 2.917], [-1.593, 2.765, 4.847], [0.001, 0.004, 4.847], [1.595, 2.765, 4.847], [-3.188, 3.685, 5.524], [3.189, 3.685, 5.524], [0.0, 3.685, 5.524], [-1.594, 0.926, 7.437], [-0.0, 3.687, 7.437], [1.594, 0.926, 7.437], [1.594, 2.766, 8.132], [-1.595, 2.766, 8.132], [-0.0, 0.005, 8.132], [-1.592, 2.767, 10.037], [1.596, 2.767, 10.037], [0.002, 0.006, 10.037], [0.002, 3.687, 10.74], [-1.593, 0.926, 10.74], [-3.187, 3.687, 10.74], [3.18, 3.688, 12.508], [-0.008, 3.688, 12.508], [1.586, 0.926, 12.508], [-0.008, 0.007, 13.982], [-1.602, 2.768, 13.982], [1.586, 2.768, 13.982], [-1.601, 0.929, 15.614], [1.588, 0.929, 15.614], [-0.007, 3.691, 15.614], [-1.6, 2.769, 17.2], [4.777, 2.769, 17.2], [1.589, 2.769, 17.2], [3.182, 3.689, 18.814], [-0.006, 3.689, 18.814], [1.588, 0.927, 18.814], [-1.6, 2.767, 20.419], [4.777, 2.767, 20.419], [1.589, 2.767, 20.419]]}, "structure_relaxed_in_r2scan": {"lattice_angstrom": [[4.783, 2.761, 0.0], [-4.783, 2.761, 0.0], [1.588, 0.935, 38.204]], "species": ["P", "P", "P", "Mo", "Mo", "Mo", "P", "P", "P", "Ga", "Ga", "Ga", "N", "N", "N", "Ga", "Ga", "Ga", "N", "N", "N", "Ga", "Ga", "Ga", "N", "N", "N", "Ga", "Ga", "Ga", "N", "N", "N", "Ga", "Ga", "Ga", "N", "N", "N", "Ga", "Ga", "Ga", "N", "N", "N", "Ga", "Ga", "Ga", "N", "N", "N", "Ga", "Ga", "Ga", "N", "N", "N", "Ga", "Ga", "Ga", "N", "N", "N", "P", "P", "P", "Mo", "Mo", "Mo", "P", "P", "P", "Mo", "Mo", "Mo", "P", "P", "P", "Mo", "Mo", "Mo"], "cartesian_positions_angstrom": [[0.004, -0.001, -16.214], [1.599, 2.76, -16.214], [-1.59, 2.76, -16.214], [3.193, 1.837, -14.614], [-3.184, 1.837, -14.614], [0.004, 1.837, -14.614], [-1.59, 2.76, -13.06], [1.599, 2.76, -13.06], [0.004, -0.001, -13.06], [-1.591, 2.757, -10.708], [1.597, 2.757, -10.708], [4.786, 2.757, -10.708], [3.191, 3.678, -10.049], [0.003, 3.677, -10.049], [1.597, 0.916, -10.049], [-1.592, 0.917, -8.102], [0.002, 3.679, -8.102], [1.596, 0.917, -8.102], [0.002, -0.003, -7.454], [1.596, 2.758, -7.454], [-1.592, 2.758, -7.454], [-1.593, 2.76, -5.51], [0.001, -0.002, -5.51], [1.595, 2.76, -5.51], [-3.188, 3.68, -4.861], [3.189, 3.68, -4.861], [0.001, 3.68, -4.861], [-3.188, 3.682, -2.917], [3.188, 3.682, -2.917], [0.0, 3.682, -2.917], [-1.594, 2.761, -2.277], [0.0, 0.0, -2.277], [1.594, 2.761, -2.277], [-1.594, 2.761, -0.32], [0.0, 0.0, -0.32], [1.594, 2.761, -0.32], [-3.188, 3.682, 0.32], [3.188, 3.682, 0.32], [0.0, 3.682, 0.32], [-3.188, 3.682, 2.277], [3.188, 3.682, 2.277], [0.0, 3.682, 2.277], [-1.594, 2.761, 2.917], [0.0, 0.0, 2.917], [1.594, 2.761, 2.917], [-1.594, 2.763, 4.86], [0.0, 0.002, 4.86], [1.594, 2.763, 4.86], [-3.188, 3.683, 5.522], [3.189, 3.683, 5.522], [0.0, 3.683, 5.522], [-1.594, 0.924, 7.457], [0.0, 3.685, 7.457], [1.594, 0.924, 7.457], [1.594, 2.765, 8.132], [-1.594, 2.765, 8.132], [0.0, 0.004, 8.132], [-1.595, 2.765, 10.061], [1.594, 2.765, 10.061], [-0.0, 0.004, 10.061], [-0.001, 3.685, 10.73], [-1.595, 0.924, 10.73], [-3.189, 3.685, 10.73], [3.187, 3.691, 12.514], [-0.001, 3.691, 12.514], [1.593, 0.93, 12.514], [-0.001, 0.009, 13.969], [-1.596, 2.771, 13.969], [1.593, 2.771, 13.969], [-1.596, 0.934, 15.605], [1.593, 0.934, 15.605], [-0.001, 3.695, 15.606], [-1.596, 2.771, 17.183], [4.781, 2.771, 17.183], [1.593, 2.771, 17.183], [3.187, 3.693, 18.79], [-0.002, 3.693, 18.79], [1.593, 0.931, 18.79], [-1.596, 2.771, 20.386], [4.781, 2.771, 20.386], [1.593, 2.771, 20.386]]}}], "notes_on_the_results": {"notes": ["at electron barriers under 0.29 eV the Fermi level is inside r²SCAN's own conduction band, whose electrons may hold the barrier up", "the search could add or remove atoms at the chemical potentials given, as if from a reservoir, and the interface energy includes what that gained; had the two crystals been their only source, with pure elements left over, the same cells would give 1.86 J/m², or less if those elements reacted in turn"]}, "run_times": ["structure search with the learned potential PET-MAD, 3 runs (81 to 187 atoms): 291 to 694 s each on 16 vCPUs (AMD EPYC).", "r²SCAN relaxation in our DFT code (81 atoms): 106 s on 16 vCPUs (AMD EPYC).", "r²SCAN single point in our DFT code (81 atoms): 194 s on 16 vCPUs (AMD EPYC)."]}